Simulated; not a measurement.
{"formula": "HgSb4S8", "space_group": "C2/c", "property": "a calculation that gave no result", "of": "the electronic and static permittivities, Born charges and optical vibrations at Γ", "method": {"name": "the dielectric response, starting from the crystal as relaxed in HSE06", "program": "Our DFT code and perhaps 0.2.0", "in_general": "Perturbation theory gives the electronic permittivity and, except in most magnets, the Born charges. Where it can't take the ground state's functional, another stands in. Harmonic vibrations give the ions' part. Against measurements, r²SCAN's electronic permittivity was typically 5% off (HSE06's 2%), at worst 31% high or 66% low, and the top frequency 3%. Across 120 crystals, r²SCAN's static permittivity was typically 4% off below 20, and 21% above. Our DFT code gives the electrons' response and force constants. A repeat uses VASP. Our own scripts take slopes where runs give only forces or Berry phases, impose symmetry and sum rules, find the modes, and apply Gonze and Lee's formulas."}, "notes": ["Its times may leave out other runs that it had begun."], "structure": {"cell": {"a": 22.283, "b": 4.158, "c": 30.382, "beta": 103.35}, "sites": [["Hg", "4a", 0, 0, 0], ["Hg", "4e", 0, 0.5054, 0.25], ["Sb", "8f", 0.0697, 0.107, 0.8683], ["Sb", "8f", 0.0708, 0.3939, 0.1178], ["Sb", "8f", 0.2165, 0.4136, 0.0433], ["Sb", "8f", 0.2172, 0.1416, 0.792], ["S", "8f", 0.0381, 0.0172, 0.6707], ["S", "8f", 0.0368, 0.4835, 0.4213], ["S", "8f", 0.0898, -0.0073, 0.5585], ["S", "8f", 0.0885, 0.5002, 0.3094], ["S", "8f", 0.1846, 0.4533, 0.2296], ["S", "8f", 0.1853, 0.0221, 0.9797], ["S", "8f", 0.2234, 0.0276, 0.6485], ["S", "8f", 0.2235, 0.4818, 0.8986]], "relaxed_in": "HSE06", "starting_structure": "a measured one from the Crystallography Open Database"}, "notes_on_the_results": {"notes": ["It was stopped before it finished."]}, "run_times": {"this_calculation": ["Our DFT code, r²SCAN DFPT Γ-point phonons with their ground state, 2 runs (52 atoms): 6.7 min (12 k-points) and 43 min (20 k-points) on 16 vCPUs.", "Our DFT code, HSE06 single point (52 atoms, 12 k-points): 2.6 min on 16 vCPUs (AMD EPYC).", "Our DFT code, HSE06 DFPT permittivity and Born charges with their ground state, unfinished (52 atoms, 12 k-points): 10 h on 32 vCPUs (AMD EPYC).", "Together these used 334 vCPU-hours."]}}